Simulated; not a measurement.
{"formula": "RaSrMn2O6", "space_group": "P6_3/mmc", "property": "effective masses", "method": {"name": "r²SCAN+U without spin–orbit coupling or phonons, as the bare bands' conductivity masses, averaged over each edge's carriers at 300 K", "program": "The DFT code and BoltzTraP2 26.3.1"}, "notes": ["A carrier's mass is the harmonic mean over directions.", "The distance to the next band is the least at one k-point, among the states within 0.1 eV of the edge.", "Spin–orbit coupling on its heavy atoms can change the masses markedly.", "The moments are held in their order, which a real crystal may have lost at 300 K. Another order, even of nearly the same energy, can halve or double a heavy mass.", "These masses can depend strongly on the U, and with the same U two codes differed by a quarter in one of our tests. Real carriers in such a crystal may hop as small polarons, which are left out.", "The remaining notes are on the crystal's structure and ground state.", "Nearly all the compounds of Ra from which the hull is built are copies of like elements' compounds, so a missing competing phase is likelier than usual.", "In our tests on oxides, the gap in r²SCAN with a U missed measured ones by 0.5 eV on average, and was about as often too wide as too narrow.", "r²SCAN+U can choose the wrong magnetic order, or give one to a crystal that really has none."], "caution": "Some of these results are doubtful; see the notes after them.", "values": {"electron_mass_mₑ": 2.2, "electron_masses_by_direction_mₑ": {"in the ab plane": 3.0, "along c": 1.5}, "electron_density_of_states_mass_mₑ": 4.2, "effective_density_of_conduction_states_at_300_K_per_cm3": 2.2e+20, "conduction_bottom_at": "Γ", "distance_to_the_next_conduction_band_of_its_spin_eV": 0.0, "hole_mass_mₑ": 4.2, "hole_masses_by_direction_mₑ": {"in the ab plane": 5.0, "along c": 3.3}, "hole_density_of_states_mass_mₑ": 3.4, "effective_density_of_valence_states_at_300_K_per_cm3": 1.6e+20, "valence_top_at": "Γ", "distance_to_the_next_valence_band_of_its_spin_eV": 0.05}, "structure": {"cell": {"a": 5.64, "c": 9.128}, "sites": [["Ra", "2a", 0, 0, 0], ["Sr", "2c", "1/3", "2/3", 0.25], ["Mn", "4f", "1/3", "2/3", 0.6113], ["O", "6g", 0.5, 0, 0], ["O", "6h", 0.812, 0.624, 0.25]], "relaxed_in": "r²SCAN+U (U = 1.7 eV on Mn)", "starting_structure": "a guess, made by putting other elements into another crystal's structure, with its cell estimated from like compounds, by learned potentials and a fit to DFT's volumes"}, "ground_state": {"method": "r²SCAN+U", "program": "dft", "energy_above_hull_meV_per_atom": 31, "magnetic_order": "antiferromagnetic"}, "notes_on_the_results": {"notes": ["Two bands of one spin meet at the conduction bottom, to within 5 meV."], "on_the_method": {"known_error": "We have no test on magnets or on bands as narrow as its holes', whose masses depend strongly on the functional and the U, and whose real carriers often hop as small polarons."}}, "run_times": {"this_property": ["r²SCAN+U single point with band energies, 5 runs (20 atoms, 196 k-points, spin-polarised): from 48 s (bands at 30 k-points) to 3.6 min (bands at 320 k-points) on 16 vCPUs (Intel Xeon), summing to 10 min.", "BoltzTraP2, band interpolation and Boltzmann transport (20 atoms, 26 bands, 135 irreducible k-points): 7 s on 4 vCPUs (AMD EPYC).", "Together these used 2.8 vCPU-hours."]}}